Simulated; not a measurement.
{"formula": "Y3Pt2Sn3", "space_group": "P-62m", "property": "optical response and colour of a metal", "method": {"name": "r²SCAN", "program": "dft", "known_error": "In our tests on 21 metals, its reflectance near 633 nm missed the measured one by 4 percentage points in the median, but by 19 to 28 in copper, TiN and AuAl₂, and in an earlier test by 38 in VN."}, "notes": ["The spectrum is that of independent particles, without local fields or spin–orbit coupling. The free electrons' damping isn't calculated, but taken as 0.1 eV. The transitions between bands are smeared by 0.1 eV, and their lifetimes, which would smooth peaks and dips, are left out.", "A reflectance is a flat surface's at normal incidence, and the colour is that of its mirror reflection in daylight. They and ε are means over polarisations. The film is free-standing and has that mean ε, and the sunlight is AM1.5G. The sphere is far smaller than the wavelength, and a value for a range is a mean over photon energy. The dip is the lowest clear local minimum from 390 to 750 nm, and its place is only rough.", "The lowest plasmon is taken as the first energy at which ε₁ rises through zero with an ε₂ under 2, or under 5 if that zero is sharp. The strongest peak of energy loss can lie far higher. Over 8 eV ε₁ often grazes zero, so the plasmon can be many eV wide, and another zero could have counted. Its energy hasn't been tested against measurement."], "values": {"unscreened_plasma_energy_of_free_electrons_eV": 4.57, "least_unscreened_plasma_energy_over_polarisations_eV": 3.58, "polarisation_of_plasmon_and_onset": "along c", "lowest_plasmon_eV": 14.54, "interband_onset_eV": null, "reflectance_percent": {"450 nm": 52, "550 nm": 49, "633 nm": 58, "650 nm": 58}, "permittivity_at_633_nm": {"ε1": -1.9, "ε2": 18}, "dip_in_reflectance": {"wavelength_nm": 520, "reflectance_percent": 49}, "interband_ε2": {"0.5 eV": 54, "0.75 eV": 76, "1 eV": 42, "1.25 eV": 21, "1.5 eV": 21, "2 eV": 17, "3 eV": 15, "5 eV": 6.8}, "plasmonic_quality_−ε1/ε2_at_633_nm": 0.1, "colour_CIELAB": {"L*": 77, "a*": 6, "b*": -1, "C*": 6}, "sunlight_absorbed_by_an_opaque_piece_percent": 38, "daylight_through_a_10_nm_film_percent": 27, "width_of_hyperbolic_range_eV": 0.0, "absorption_of_a_small_sphere_in_water_um2_per_um3": {"400 to 700 nm": 17, "700 to 1350 nm": 4.9}, "mean_interband_ε2_from_800_to_2500_nm": 44}, "structure": {"cell": {"a": 7.6, "c": 3.754}, "sites": [["Y", "3f", 0.4037, 0, 0], ["Pt", "2d", "1/3", "2/3", 0.5], ["Sn", "3g", 0.7508, 0, 0.5]], "relaxed_in": "r²SCAN", "starting_structure": "a calculated one from the Alexandria database"}, "ground_state": {"method": "r²SCAN", "program": "dft", "energy_above_hull_meV_per_atom": 67, "magnetic_order": "none"}, "notes_on_the_results": {"notes": ["The free electrons' plasma energy is 4.57 eV (3.6 across c and 6.1 along c). The plasmon is given for light polarised along c, where the crystal conducts best. That polarisation's ε₁ first rises through zero at 2.43 eV, but with an ε₂ of 10 that is too damped to count as a plasmon. The lowest zero that is sharp, or has little loss, is the plasmon at 14.54 eV.", "Up to 8 eV, the mean ε₂ of the transitions between bands has a local peak of 76 at 0.7 eV. For light polarised along c, the ε₂ of the transitions between bands is already over 1 at 0.3 eV, the lowest energy that is looked at, so no onset is given. A clear window, in which it stays under 1 just above the plasmon, is looked for only where the plasmon lies under 5 eV.", "At 633 nm, by axis, ε is 0.52 + 23i across c and −6.6 + 7.8i along c. Depending on the polarisation, it reflects 56% across c and 61% along c, a contrast of 6 points by the unrounded values.", "The absorption of a small sphere of it in water has no strong, clear peak between 0.5 and 5 eV, but rises to 77 μm² per μm³ by 5 eV. The sphere's plasmon needs ε₁ near −3.5 and a small ε₂.", "From 0.40 eV to 0.77 eV, ε₁ is negative for one polarisation and positive for another, and that is the widest of several such stretches. But to count as hyperbolic it has to be larger in size than ε₂ in both, and no such range is 0.05 eV wide. Within that stretch it comes nearest at 0.49 eV, where ε is 25 + 65i across c and −85 + 76i along c."]}, "run_times": {"this_property": ["r²SCAN single point with independent-particle optics (8 atoms, 432 k-points, 137 bands, k·p interpolation between the k-points): 2.8 min on 4 vCPUs (Intel Xeon)."]}}